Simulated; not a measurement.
{"formula": "BaSrFe2O6", "space_group": "P4/mmm", "property": "band gap", "method": {"name": "HSE06, without phonons or spin–orbit coupling", "program": "dft", "known_error": "In our tests HSE06 and r²SCAN disagreed on which magnets are half-metals, as on Co₂MnSi and Co₂FeSi, and we have no test of one spin's gap against measurement."}, "notes": ["HSE06 exaggerates a metal's splitting of the spins, and can make a half-metal of one that really has no such gap, or no moments.", "The calculation keeps the crystal's symmetry, so it could miss a gap that needs orbitals or charges to order, or atoms to pair.", "The remaining notes are on the crystal's structure and ground state.", "r²SCAN+U can choose the wrong magnetic order, or give one to a crystal that really has none."], "caution": "The crystal's structure or ground state is in some doubt; see the notes after the results.", "values": {"band_gap_eV": 0.0, "gap_of_one_spin_eV": 1.89, "sizes_of_the_largest_moments_within_atomic_spheres_μB": {"Fe": 3.55}}, "structure": {"cell": {"a": 3.906, "c": 7.809}, "sites": [["Ba", "1a", 0, 0, 0], ["Sr", "1b", 0, 0, 0.5], ["Fe", "2h", 0.5, 0.5, 0.2546], ["O", "1c", 0.5, 0.5, 0], ["O", "1d", 0.5, 0.5, 0.5], ["O", "4i", 0, 0.5, 0.2595]], "relaxed_in": "r²SCAN+U (U = 2.5 eV on Fe)", "starting_structure": "a calculated one from the Alexandria database"}, "ground_state": {"method": "r²SCAN+U", "program": "dft", "energy_above_hull_meV_per_atom": 26, "band_gap_eV": 0.0, "magnetic_order": "ferromagnetic"}, "notes_on_the_results": {"notes": ["It is a half-metal in HSE06: the minority spin has a gap of 1.89 eV, with the Fermi level about 0.6 eV above the gap's lower edge.", "In r²SCAN+U it is a half-metal too.", "The remaining notes are on the crystal's structure and ground state.", "The Fe ions lie on a symmetry axis and, by a rough count from the net moment, may have their d level partly filled, and no run started from a Jahn–Teller distortion that alternates from ion to ion. So r²SCAN+U could have missed a gap that needs such a distortion, or an order of the orbitals or charges.", "The crystal comes out as a metal with its U, which suits insulators: a U favours moments, and an order of charges or orbitals that would open a gap can be missed."]}, "run_times": {"this_property": ["HSE06 single point with band energies, 2 runs (10 atoms, 128 k-points, bands at 4 k-points, spin-polarised): 28 to 30 s each on 16 vCPUs (AMD EPYC).", "PBEsol+U single point, 2 runs (10 atoms, 18 k-points, spin-polarised): 5 to 6 s each on 4 vCPUs (AMD EPYC).", "PBEsol+U search for the lowest filling of the orbitals (10 atoms, 18 k-points, spin-polarised, light settings): 14 s on 4 vCPUs (AMD EPYC).", "Together these used 17 vCPU-minutes."]}}